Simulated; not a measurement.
{"formula": "MnTiTaO6", "space_group": "P4_2nm", "property": "lattice thermal conductivity", "of": {"temperature_K": 300}, "method": {"name": "harmonic phonons by finite displacements in r²SCAN+U", "program": "Our DFT code for the forces and phonopy 4.13 for the interpolation, with our own scripts for the force constants and sums", "known_error": "In our tests of r²SCAN, 11 of 136 crystals with a measured structure had an imaginary mode, and in 7 crystals whose lowest mode was at 20i to 73i cm⁻¹, VASP's lay within 9 cm⁻¹ of it."}, "notes": ["Its magnetic state has less symmetry than its space group, as has any distortion that comes with it, which can split modes, and where it makes two kinds of one named point, the softer is listed.", "The values leave out spin–orbit coupling.", "The remaining notes are on the crystal's structure and ground state.", "In our tests on oxides, the gap in r²SCAN with a U missed measured ones by 0.5 eV on average, and was about as often too wide as too narrow.", "r²SCAN+U can choose the wrong magnetic order, or give one to a crystal that really has none."], "caution": "Some of these results are doubtful; see the notes after them.", "structure": {"cell": {"a": 4.7, "c": 8.914}, "sites": [["Mn", "2a", 0, 0, 0], ["Ti", "2a", 0, 0, 0.3334], ["Ta", "2a", 0, 0, 0.6651], ["O", "4c", 0.1872, 0.1872, 0.4961], ["O", "4c", 0.1947, 0.1947, 0.1652], ["O", "4c", 0.1962, 0.1962, 0.8322]], "relaxed_in": "r²SCAN+U (U = 1.7 eV on Mn and 1.4 eV on Ti)", "starting_structure": "a calculated one from the Alexandria database"}, "values": {"conductivity_W_per_m_K": null}, "ground_state": {"method": "r²SCAN+U", "program": "our DFT code", "energy_above_hull_meV_per_atom": 15, "magnetic_order": "antiferromagnetic"}, "notes_on_the_results": {"notes": ["No conductivity was calculated, since the Boltzmann equation needs every phonon to be real.", "There are imaginary modes at 4 of the 8 wavevectors that were calculated. The lowest calculated mode is 103i cm⁻¹ at Z. It has 73% of its kinetic energy on O and 16% on Ti. O moves furthest. So the crystal would distort at 0 K, unless zero-point motion prevents it. Heat can make such a structure stable, which harmonic phonons can't show."]}, "run_times": {"this_property": ["Our DFT code, r²SCAN+U single point, 245 runs (spin-polarised): from 30 s (36 atoms, 64 k-points) to 2.6 min (72 atoms, 32 k-points) on 16 vCPUs (AMD EPYC), summing to 4.8 h.", "Our DFT code, PBEsol+U single point, 2 runs (36 atoms, 24 k-points, spin-polarised): 22 to 29 s each on 4 vCPUs (AMD EPYC).", "Our DFT code, PBEsol+U single point (36 atoms, 108 k-points, spin-polarised): 53 s on 16 vCPUs (AMD EPYC).", "Our DFT code, PBEsol+U search for the lowest filling of the orbitals (36 atoms, 12 k-points, spin-polarised, light settings): 23 s on 4 vCPUs (AMD EPYC).", "Our DFT code, PBEsol+U relaxation (36 atoms, 24 k-points, spin-polarised, 8 steps): 25 s on 16 vCPUs (AMD EPYC).", "Our DFT code, PBEsol+U single point with band energies, 2 runs (36 atoms, 108 k-points, spin-polarised): 80 s (bands at 30 k-points) and 90 s (bands at 68 k-points) on 16 vCPUs (AMD EPYC).", "Our DFT code, PBEsol+U DFPT permittivity and Born charges with their ground state (36 atoms, 60 k-points, further k-points of its own for the field's response, spin-polarised): 3.1 min on 16 vCPUs (AMD EPYC).", "phonopy, phonon spectrum and thermal properties from given force constants (18 atoms): 8 s on 4 vCPUs (AMD EPYC).", "phonopy, phonon density of states from given force constants (18 atoms): 3 s on 4 vCPUs (AMD EPYC).", "Together these used 80 vCPU-hours."]}}